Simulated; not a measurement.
{"formula": "Y3C5", "space_group": "P4/mmm", "property": "optical response and colour of a metal", "method": {"name": "r²SCAN", "program": "dft", "known_error": "In our tests on 21 metals, its reflectance near 633 nm missed the measured one by 4 percentage points in the median, but by 19 to 28 in copper, TiN and AuAl₂, and in an earlier test by 38 in VN."}, "notes": ["The spectrum is that of independent particles, without local fields or spin–orbit coupling. The free electrons' damping isn't calculated, but taken as 0.1 eV. The transitions between bands are smeared by 0.1 eV, and their lifetimes, which would smooth peaks and dips, are left out.", "A reflectance is a flat surface's at normal incidence, and the colour is that of its mirror reflection in daylight. They and ε are means over polarisations. The film is free-standing and has that mean ε, and the sunlight is AM1.5G. The sphere is far smaller than the wavelength, and a value for a range is a mean over photon energy. The dip is the lowest clear local minimum from 390 to 750 nm, and its place is only rough.", "The lowest plasmon is taken as the first energy at which ε₁ rises through zero with an ε₂ under 2, or under 5 if that zero is sharp. The strongest peak of energy loss can lie far higher."], "structure": {"cell": {"a": 3.505, "c": 9.741}, "sites": [["Y", "1a", 0, 0, 0], ["Y", "2h", 0.5, 0.5, 0.3033], ["C", "1b", 0, 0, 0.5], ["C", "2g", 0, 0, 0.3626], ["C", "2h", 0.5, 0.5, 0.07]], "relaxed_in": "r²SCAN", "starting_structure": "a calculated one from the Alexandria database"}, "values": {"unscreened_plasma_energy_of_free_electrons_eV": 2.75, "least_unscreened_plasma_energy_over_polarisations_eV": 1.6, "polarisation_of_plasmon_and_onset": "across c", "lowest_plasmon_eV": 2.78, "interband_onset_eV": null, "width_of_clear_window_above_plasmon_eV": 0.0, "reflectance_percent": {"450 nm": 25, "550 nm": 43, "633 nm": 47, "650 nm": 48}, "permittivity_at_633_nm": {"ε1": 0.08, "ε2": 8.6}, "dip_in_reflectance": {"wavelength_nm": 420, "reflectance_percent": 16}, "interband_ε2": {"0.5 eV": 8.1, "0.75 eV": 13, "1 eV": 14, "1.25 eV": 13, "1.5 eV": 13, "2 eV": 8.1, "3 eV": 4.0, "5 eV": 6.0}, "colour_CIELAB": {"L*": 71, "a*": -1, "b*": 24, "C*": 24}, "sunlight_absorbed_by_an_opaque_piece_percent": 57, "daylight_through_a_10_nm_film_percent": 56, "width_of_hyperbolic_range_eV": 0.07, "absorption_of_a_small_sphere_in_water_um2_per_um3": {"400 to 700 nm": 28, "700 to 1350 nm": 8.0}, "mean_interband_ε2_from_800_to_2500_nm": 13}, "ground_state": {"method": "r²SCAN", "program": "dft", "energy_above_hull_meV_per_atom": 93, "magnetic_order": "none"}, "notes_on_the_results": {"notes": ["The free electrons' plasma energy is 2.75 eV (3.2 across c and 1.6 along c). The plasmon is given for light polarised across c, where the crystal conducts best. That polarisation's ε₁ first rises through zero at 1.05 eV, but with an ε₂ of 16 that is too damped to count as a plasmon. The lowest zero that is sharp, or has little loss, is the plasmon at 2.78 eV. By axis, the lowest plasmons are: 2.78 eV (a zero at 1.05 eV is too damped) across c and none under 8 eV (a zero at 0.35 eV is too damped) along c.", "Up to 8 eV, the mean ε₂ of the transitions between bands has local peaks of 14 at 0.9 eV and 8.3 at 4.4 eV. For light polarised across c, the ε₂ of the transitions between bands is already over 1 at 0.3 eV, the lowest energy that is looked at, so no onset is given. It is over 1 at the plasmon, so no clear window, in which it would stay under 1, opens there.", "At 633 nm, by axis, ε is −3.9 + 7.1i across c and 8.1 + 12i along c. Depending on the polarisation, it reflects 52% across c and 39% along c, a contrast of 13 points.", "Between 0.5 and 5 eV, a small sphere of it in water absorbs with its most prominent peak at 2.35 eV, where its cross-section for each volume is 44 μm² per μm³ and ε is −1.9 + 3.5i for the polarisation that absorbs most. The sphere's plasmon needs ε₁ near −3.5 and a small ε₂.", "From 0.47 eV to 0.54 eV the crystal is hyperbolic: ε₁ is negative for one polarisation and positive for another, and in both larger in size than ε₂. The loss matters least at 0.52 eV, where ε is −21 + 16i across c and 11 + 8.5i along c. Its lower end is set by the positive ε₁, and just beyond it ε is 8.1 + 8.5i along c. Its upper end is set by the negative ε₁, and just beyond it ε is −16 + 17i across c."]}, "run_times": {"this_property": ["r²SCAN single point with independent-particle optics (8 atoms, 486 k-points, 52 empty bands): 4.3 min on 4 vCPUs (AMD EPYC)."]}}